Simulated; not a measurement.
{"formula": "LaPtAuSn2", "space_group": "P2_1/m", "property": "Mössbauer parameters", "of": {"nucleus": "197Au"}, "method": {"name": "r²SCAN", "program": "dft", "known_error": "Those of linear gold(I) were 11 to 38% too small, and those of square-planar gold(III) up to 1.9 mm/s off, most of all where the measured one is near zero."}, "notes": ["Spin–orbit coupling is left out, which can move the gradients at and beside Pt, Au and Sn. In our tests it moved some heavy elements' by next to nothing, and Bi's in Bi₂Se₃ by over half.", "The line was fitted to shifts from −1.47 to +2.45 mm/s, so one outside that range may be further off."], "structure": {"cell": {"a": 4.667, "b": 4.652, "c": 10.795, "beta": 90.69}, "sites": [["La", "2e", 0.2389, 0.25, 0.2479], ["Pt", "2e", 0.2509, 0.25, 0.6212], ["Au", "2e", 0.78, 0.25, 0.0006], ["Sn", "2e", 0.278, 0.25, 0.8626], ["Sn", "2e", 0.7482, 0.25, 0.5003]], "relaxed_in": "r²SCAN", "starting_structure": "a calculated one from the Open Quantum Materials Database"}, "values": {"sites": {"Au": {"isomer_shift_mm_per_s": null, "quadrupole_splitting_mm_per_s": -1.41, "Vzz_1e21_V_per_m2": -13.3, "asymmetry": 0.11, "Vzz_axis": "along c"}}}, "ground_state": {"method": "r²SCAN", "program": "dft", "energy_above_hull_meV_per_atom": 0, "magnetic_order": "none"}, "notes_on_the_results": {"notes": ["The parameters are for atoms at rest. Velocities are for the γ ray of 77.3 keV. The splitting has the sign of eQVzz, for the ground level's tabulated quadrupole moment Q of +547 mb (Stone, IAEA, INDC(NDS)-0833, 2021).", "At Au the isomer shift comes out as +2.55 mm/s.", "By Löwdin's projections in the DFT code, Au's d orbitals hold 9.64 electrons, and dxy + dx²−y² − (dxz + dyz)/2 − dz² is +0.02, with z along the axis of Vzz. These counts move charge from anions to cations, so they compare only between sites with like neighbours, and to about 0.03 electron. A positive imbalance makes Vzz more positive, but uneven p orbitals, which aren't counted, often outweigh it.", "The isomer shift is against a source in Pt, from the density at the nucleus by a straight line that is fitted to the measured shifts of 12 sites. It misses those by nearly a fifth of their range, so the shift isn't given as a value."]}, "run_times": {"this_property": ["r²SCAN single point with electric field gradients (10 atoms, 1,690 k-points): 1.7 min on 16 vCPUs (Intel Xeon).", "r²SCAN single point with electric field gradients on a coarser k-mesh as a check (10 atoms, 784 k-points): 3.9 min on 4 vCPUs (Intel Xeon).", "r²SCAN single point (10 atoms, 384 k-points): 17 s on 16 vCPUs (AMD EPYC).", "Together these used 47 vCPU-minutes."]}}